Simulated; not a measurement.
{"formula": "Mg3IrO6", "space_group": "R-3", "property": "phonon spectrum", "method": {"name": "harmonic phonons by finite displacements in r²SCAN", "program": "The DFT code for the forces and phonopy 4.13 for the interpolation, with our own scripts for the force constants and sums", "known_error": "In our tests of r²SCAN on magnetic insulators, mostly with a U, the highest optical frequency at Γ, without any longitudinal shift, was typically 1% from the measured one and at worst 35% (17 crystals), and the entropy, which lacks the spins' part, up to 22% too low (4)."}, "notes": ["The force constants are from frozen waves at 4 distinct wavevectors, on a superlattice that is at least 12 Å across.", "The LO–TO splitting is from Born charges and ε∞ found by perturbation theory with PBEsol+U, on the crystal as relaxed in PBEsol+U, with a U of 2.5 eV on Ir, so the longitudinal modes and the highest frequency are less sure than the rest.", "The sums over the modes are given whether or not the crystal survives to each temperature, and leave out anharmonicity, thermal expansion and the spins' part.", "The forces are those of its calculated ferrimagnetic order at 0 K.", "An instability between the calculated wavevectors could be missed, as could a weak one to a uniform strain.", "The Debye temperature is that of a Debye spectrum with the same mean frequency, and can lie far from the usual one, which rests on the sound waves.", "The dispersion's lines are in the reciprocal axes of the conventional cell, and run from Γ up to the wave that doubles the primitive cell. A point with * is interpolated, which is least sure for the lowest branches, and can make a real mode imaginary. At ζ = 0 the longitudinal modes have their shift for that direction.", "Wavevectors q are in the reciprocal axes of the conventional cell.", "The values leave out spin–orbit coupling.", "The remaining notes are on the crystal's structure and ground state.", "With spin–orbit coupling a gap in r²SCAN is usually too narrow, so it needn't be nearer the real one than the gap without.", "The magnetic orders were compared without spin–orbit coupling, which is strong on Ir, and can change which is lowest.", "r²SCAN can choose the wrong magnetic order, or give one to a crystal that really has none."], "caution": "The crystal's structure or ground state is in some doubt; see the notes after the results.", "structure": {"cell": {"a": 8.581, "c": 10.18}, "sites": [["Mg", "18f", 0.0423, 0.2676, 0.2072], ["Ir", "3a", 0, 0, 0], ["Ir", "3b", 0, 0, 0.5], ["O", "18f", 0.0239, 0.1867, 0.8837], ["O", "18f", 0.024, 0.2005, 0.3991]], "relaxed_in": "r²SCAN", "starting_structure": "a calculated one from the Alexandria database"}, "values": {"has_imaginary_modes": false, "highest_frequency_cm-1": 781, "optical_frequencies_at_gamma_cm-1": [119, 119, 128, 200, 200, 206, 206, 239, 244, 244, 256, 261, 261, 263, 266, 269, 269, 269, 283, 298, 298, 323, 333, 336, 336, 347, 347, 348, 355, 355, 362, 362, 386, 397, 412, 412, 425, 425, 433, 451, 456, 456, 479, 479, 480, 592, 619, 619, 655, 655, 655, 655, 673, 703, 703, 746, 781], "frequencies_at_zone_boundary_cm-1": {"q = (1/2, 0, 1/2)": [86, 87, 88, 91, 133, 142, 185, 202, 205, 212, 220, 231, 236, 242, 247, 248, 253, 263, 268, 283, 289, 295, 302, 305, 311, 327, 333, 333, 339, 347, 360, 362, 366, 368, 384, 387, 396, 415, 419, 427, 433, 444, 454, 458, 468, 476, 487, 492, 598, 615, 632, 644, 653, 662, 683, 693, 729, 740, 758, 771], "q = (0, 1/2, 1)": [87, 98, 105, 110, 148, 153, 164, 178, 202, 206, 215, 230, 235, 239, 251, 255, 257, 274, 278, 279, 286, 288, 300, 311, 323, 327, 328, 332, 341, 347, 348, 352, 367, 369, 376, 392, 403, 411, 412, 425, 434, 449, 452, 465, 473, 473, 486, 491, 605, 609, 624, 631, 674, 678, 688, 689, 748, 749, 755, 764], "q = (0, 0, 3/2)": [112, 118, 118, 124, 125, 125, 169, 169, 173, 178, 178, 217, 258, 258, 263, 263, 272, 281, 285, 285, 294, 306, 306, 315, 315, 325, 326, 326, 340, 354, 354, 365, 368, 368, 393, 400, 400, 401, 401, 403, 411, 417, 447, 480, 480, 481, 481, 484, 602, 602, 622, 622, 691, 722, 722, 723, 723, 732, 748, 760]}, "dispersion_cm-1": {"(ζ, 0, 0)": {"ζ = 0": [0, 0, 0, 119, 119, 128, 200, 201, 206, 206, 239, 244, 244, 256, 261, 263, 266, 269, 269, 269, 283, 287, 298, 315, 323, 333, 336, 336, 347, 348, 352, 355, 355, 362, 363, 386, 397, 412, 425, 425, 433, 437, 451, 456, 479, 479, 480, 480, 592, 619, 654, 655, 655, 655, 673, 700, 703, 703, 746, 781], "ζ = 3/4*": [93, 97, 105, 112, 133, 139, 178, 183, 186, 200, 208, 224, 242, 244, 253, 255, 260, 273, 274, 279, 291, 299, 303, 313, 315, 327, 327, 338, 345, 347, 353, 362, 370, 376, 378, 383, 403, 408, 411, 414, 431, 448, 451, 470, 471, 476, 480, 490, 599, 611, 625, 629, 657, 681, 702, 710, 734, 743, 753, 768], "ζ = 3/2": [87, 98, 105, 110, 148, 153, 164, 178, 202, 206, 215, 230, 235, 239, 251, 255, 257, 274, 278, 279, 286, 288, 300, 311, 323, 327, 328, 332, 341, 347, 348, 352, 367, 369, 376, 392, 403, 411, 412, 425, 434, 449, 452, 465, 473, 473, 486, 491, 605, 609, 624, 631, 674, 678, 688, 689, 748, 749, 755, 764]}, "(ζ, ζ, 0)": {"ζ = 0": [0, 0, 0, 119, 119, 128, 200, 201, 206, 206, 239, 244, 244, 256, 261, 263, 266, 269, 269, 269, 283, 287, 298, 315, 323, 333, 336, 336, 347, 348, 352, 355, 355, 362, 363, 386, 397, 412, 425, 425, 433, 437, 451, 456, 479, 479, 480, 480, 592, 619, 654, 655, 655, 655, 673, 700, 703, 703, 746, 781], "ζ = 1/3*": [81, 88, 97, 112, 137, 141, 176, 185, 203, 208, 215, 230, 235, 241, 249, 257, 261, 263, 273, 277, 283, 300, 302, 309, 318, 328, 332, 336, 338, 342, 354, 359, 368, 369, 380, 390, 398, 408, 418, 421, 432, 448, 459, 462, 470, 470, 485, 492, 598, 619, 625, 637, 665, 672, 679, 702, 733, 742, 753, 770], "ζ = 1/2": [87, 98, 105, 110, 148, 153, 164, 178, 202, 206, 215, 230, 235, 239, 251, 255, 257, 274, 278, 279, 286, 288, 300, 311, 323, 327, 328, 332, 341, 347, 348, 352, 367, 369, 376, 392, 403, 411, 412, 425, 434, 449, 452, 465, 473, 473, 486, 491, 605, 609, 624, 631, 674, 678, 688, 689, 748, 749, 755, 764]}, "(0, 0, ζ)": {"ζ = 0": [0, 0, 0, 119, 119, 128, 200, 200, 206, 206, 239, 244, 244, 256, 261, 261, 263, 267, 269, 269, 269, 298, 298, 299, 326, 333, 336, 336, 347, 347, 348, 355, 355, 362, 362, 396, 412, 412, 425, 425, 433, 436, 451, 456, 456, 479, 479, 484, 615, 619, 619, 655, 655, 655, 655, 703, 703, 727, 746, 781], "ζ = 3/4*": [81, 81, 110, 121, 128, 128, 191, 191, 207, 207, 207, 232, 234, 234, 245, 259, 259, 260, 279, 279, 292, 292, 295, 314, 325, 325, 339, 342, 342, 350, 350, 362, 367, 374, 374, 386, 403, 403, 419, 419, 431, 450, 458, 466, 466, 477, 483, 483, 605, 605, 631, 631, 635, 683, 683, 729, 729, 736, 747, 777], "ζ = 3/2": [112, 118, 118, 124, 125, 125, 169, 169, 173, 178, 178, 217, 258, 258, 263, 263, 272, 281, 285, 285, 294, 306, 306, 315, 315, 325, 326, 326, 340, 354, 354, 365, 368, 368, 393, 400, 400, 401, 401, 403, 411, 417, 447, 480, 480, 481, 481, 484, 602, 602, 622, 622, 691, 722, 722, 723, 723, 732, 748, 760]}}, "density_of_states": {"bin_width_cm-1": 40, "percent_of_modes": [0, 1, 6, 3, 4, 7, 11, 9, 11, 8, 8, 8, 3, 0, 1, 5, 4, 4, 5, 2]}, "mean_frequency_cm-1": 382, "mean_frequency_by_element_cm-1": {"Mg": 302, "Ir": 203, "O": 451}, "debye_temperature_of_the_mean_frequency_K": 732, "widest_gap_cm-1": 98, "branch_groups": [{"branches": 6, "range_cm-1": [0, 153], "kinetic_energy_percent": {"Ir": 69, "O": 19, "Mg": 12}}, {"branches": 42, "range_cm-1": [164, 494], "kinetic_energy_percent": {"O": 56, "Mg": 40}}, {"branches": 12, "range_cm-1": [592, 781], "kinetic_energy_percent": {"O": 94}}], "zero_point_energy_meV_per_atom": 71.0, "vibrational_free_energy_meV_per_atom": {"50 K": 71, "100 K": 70, "200 K": 63, "298 K": 50, "600 K": -28, "1000 K": -185}, "vibrational_entropy_J_per_K_mol_atoms": {"50 K": 0.7, "100 K": 3.1, "200 K": 10.1, "298 K": 16.7, "600 K": 31.5, "1000 K": 43.6}, "isochoric_heat_capacity_J_per_K_mol_atoms": {"50 K": 1.6, "100 K": 6.1, "200 K": 14.3, "298 K": 18.6, "600 K": 23.0, "1000 K": 24.2}, "isochoric_specific_heat_at_298_K_J_per_g_K": 0.516, "mean_on_site_force_constant_N_per_m": {"Mg": 143, "Ir": 791, "O": 223}, "rms_displacement_along_one_axis_at_298_K_Å": {"Mg": 0.076, "Ir": 0.055, "O": 0.077}, "rms_displacement_along_one_axis_at_0_K_Å": {"Mg": 0.051, "Ir": 0.026, "O": 0.054}, "rms_displacement_by_axis_at_298_K_Å": {"Mg": {"c": 0.077, "perpendicular to c": 0.075}, "Ir": {"c": 0.056, "perpendicular to c": 0.055}, "O": {"c": 0.079, "perpendicular to c": 0.076}}}, "ground_state": {"method": "r²SCAN", "program": "dft", "energy_above_hull_meV_per_atom": 27, "magnetic_order": "ferrimagnetic"}, "notes_on_the_results": {"notes": ["The optical frequencies at Γ are without the shift of the longitudinal modes, which takes none above the highest.", "The zone's boundary is listed only where a wave doubles the cell. The softest mode there has 63% of its kinetic energy on Ir, 20% on O and 18% on Mg. Ir moves furthest.", "The remaining notes are on the crystal's structure and ground state.", "Its opposed Ir moments are equal, as in an antiferromagnet, and it counts as ferrimagnetic only because no symmetry relates their sites.", "Without a U, the gap in r²SCAN of a compound with moments on an open d shell can be several times too narrow."]}, "run_times": {"this_property": ["r²SCAN single point, 96 runs (spin-polarised): from 20 s (20 atoms, 256 k-points) to 2.0 min (40 atoms, 128 k-points) on 16 vCPUs (AMD EPYC), summing to 2.4 h.", "PBEsol+U single point (20 atoms, 54 k-points, spin-polarised): 12 s on 4 vCPUs (AMD EPYC).", "PBEsol+U single point, 2 runs (20 atoms, spin-polarised): 7 s (196 k-points) and 9 s (6×6×6 k-mesh) on 16 vCPUs (AMD EPYC).", "PBEsol+U relaxation (20 atoms, 108 k-points, spin-polarised, 4 steps): 7 s on 16 vCPUs (AMD EPYC).", "PBEsol+U single point with band energies, 3 runs (20 atoms, 196 k-points, spin-polarised): from 8 s (bands at 7 k-points) to 15 s (bands at 114 k-points) on 16 vCPUs (AMD EPYC), summing to 32 s.", "PBEsol+U DFPT permittivity and Born charges with their ground state (20 atoms, 196 k-points, 448-point k-mesh for the field's response in a reduced basis, spin-polarised): 7.5 min on 32 vCPUs (AMD EPYC).", "phonopy, phonon spectrum and thermal properties from given force constants (20 atoms): 4 s on 4 vCPUs (AMD EPYC).", "phonopy, phonon density of states from given force constants (20 atoms): 3 s on 4 vCPUs (AMD EPYC).", "phonopy, phonon dispersion from given force constants (20 atoms): 2 s on 4 vCPUs (AMD EPYC).", "Together these used 42 vCPU-hours."]}}